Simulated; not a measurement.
{"formula": "Mn3(PO4)2", "space_group": "P-1", "property": "electric field gradients and quadrupole couplings", "method": {"name": "r²SCAN+U (U = 1.7 eV on Mn)", "program": "dft", "known_error": "In our tests on 74 crystals, none a known magnet or with a U, 83 quadrupole couplings lay typically 10% from the measured ones, but small ones can be far off, and in four salts with nearly degenerate d orbitals Fe's Mössbauer splittings were mostly 1.6 to 3 times too large."}, "notes": ["The gradients are for atoms at rest. Vzz is the tensor's principal value of largest size. A coupling is the size of eQVzz/h, for the isotope's tabulated quadrupole moment Q (Stone, IAEA, INDC(NDS)-0833, 2021). A site's number counts its element's sites in the structure's order.", "The gradients are those of the magnetic state, whose order, uneven filling of the orbitals or slight distortion can give a site a gradient or an asymmetry that the structure's symmetry forbids. Where it makes a site's atoms differ, the largest is given. An NQR line leaves out the hyperfine field of that order, which would split it.", "The remaining notes are on the crystal's structure and ground state.", "In our tests on oxides of divalent Mn or Ni, the gap in r²SCAN with a U was mostly too narrow, by up to 1.8 eV.", "r²SCAN+U can choose the wrong magnetic order, or give one to a crystal that really has none."], "caution": "The crystal's structure or ground state is in some doubt; see the notes after the results.", "values": {"sites": {"Mn1": {"Vzz_1e21_V_per_m2": 13.6, "asymmetry": 0.21, "Vzz_axis": "at 90° to its shortest bond (to O)", "isotope": "55Mn", "quadrupole_coupling_size_MHz": 108, "highest_NQR_line_MHz": 32.3}, "Mn2": {"Vzz_1e21_V_per_m2": -3.24, "asymmetry": 0.35, "Vzz_axis": "at 12° to its shortest bond (to O)", "isotope": "55Mn", "quadrupole_coupling_size_MHz": 25.9, "highest_NQR_line_MHz": 7.58}, "P": {"Vzz_1e21_V_per_m2": -1.44, "asymmetry": 0.28}, "O1": {"Vzz_1e21_V_per_m2": 8.17, "asymmetry": 0.45, "isotope": "17O", "quadrupole_coupling_size_MHz": 5.06, "highest_NQR_line_MHz": 1.46}, "O2": {"Vzz_1e21_V_per_m2": 9.34, "asymmetry": 0.68, "isotope": "17O", "quadrupole_coupling_size_MHz": 5.78, "highest_NQR_line_MHz": 1.61}, "O3": {"Vzz_1e21_V_per_m2": 8.63, "asymmetry": 0.61, "isotope": "17O", "quadrupole_coupling_size_MHz": 5.34, "highest_NQR_line_MHz": 1.51}, "O4": {"Vzz_1e21_V_per_m2": 8.76, "asymmetry": 0.46, "isotope": "17O", "quadrupole_coupling_size_MHz": 5.42, "highest_NQR_line_MHz": 1.57}}}, "structure": {"cell": {"a": 5.089, "b": 5.285, "c": 6.606, "alpha": 74.77, "beta": 86.2, "gamma": 66.81}, "sites": [["Mn", "1a", 0, 0, 0], ["Mn", "2i", 0.2877, 0.248, 0.3094], ["P", "2i", 0.3573, 0.3681, 0.7809], ["O", "2i", 0.1517, 0.6767, 0.6917], ["O", "2i", 0.2477, 0.2356, 0.9889], ["O", "2i", 0.3416, 0.6393, 0.1813], ["O", "2i", 0.3821, 0.179, 0.6312]], "relaxed_in": "r²SCAN+U (U = 1.7 eV on Mn)", "starting_structure": "a calculated one from the Open Quantum Materials Database"}, "ground_state": {"method": "r²SCAN+U", "program": "dft", "energy_above_hull_meV_per_atom": 17, "magnetic_order": "antiferromagnetic", "kind_of_order_is_decided_in_this_method": false}, "notes_on_the_results": {"notes": ["By Löwdin's projections, Mn1's d orbitals hold 5.19 electrons, and dxy + dx²−y² − (dxz + dyz)/2 − dz² is +0.09, with z along the axis of Vzz; Mn2's d orbitals hold 5.20 electrons, and dxy + dx²−y² − (dxz + dyz)/2 − dz² is −0.02, with z along the axis of Vzz. These counts move charge from anions to cations, so they compare only between sites with like neighbours, and to about 0.03 electron. A positive imbalance makes Vzz more positive, but uneven p orbitals, which aren't counted, often outweigh it.", "The remaining notes are on the crystal's structure and ground state.", "The crystal lies 17 meV per atom above another structure of this formula, a measured one (COD 1535059) in space group P2_1/c.", "The magnetic order is undecided, since the lowest states are too close to rank with confidence.", "The gap depends on the order: in r²SCAN+U and on the same k-points, another state, with a net moment of 5.0 μB per formula unit, has a gap that is 0.44 eV narrower."]}, "run_times": {"this_property": ["r²SCAN+U single point with electric field gradients (26 atoms, 160 k-points, spin-polarised): 47 s on 16 vCPUs (Intel Xeon).", "r²SCAN+U single point (26 atoms, 160 k-points, spin-polarised): 89 s on 16 vCPUs (Intel Xeon).", "Together these used 36 vCPU-minutes."]}}